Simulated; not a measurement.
{"formula": "La4FeAg", "space_group": "C2/c", "property": "plasma frequency and Fermi velocity", "method": {"name": "r²SCAN", "program": "The DFT code and BoltzTraP2 26.3.1", "known_error": "In our tests on 28 metals, its plasma frequencies missed the measured ones by 13% in the median and were mostly too high, most of all in the magnets Fe and FeSn, at 1.7 and 2.6 times the measured."}, "notes": ["BoltzTraP2 interpolated the bands from 3555 irreducible k-points. The sums over the Fermi surface are at 300 K, without spin–orbit coupling. The plasma frequency is Drude's, unscreened. All electrons are taken to have one mean free path λ, which isn't calculated. Correlations that make electrons heavier are left out.", "These are the figures of the magnetic order that is given, and can change much with that order.", "The remaining notes are on the crystal's structure and ground state.", "r²SCAN puts the magnetic metals Cr, Fe and Co too low in energy beside many of their compounds, so one that has been made can seem unstable, most of all where that element is among its competing phases.", "r²SCAN can give a metal moments that are too large, or that the real one lacks, and can choose the wrong order."], "values": {"plasma_frequency_eV": 1.8, "rms_fermi_velocity_1e5_m_per_s": 2.07, "resistivity_times_mean_free_path_1e-16_ohm_m2": 34.5, "lowest_plasma_frequency_eV": 1.68, "highest_plasma_frequency_eV": 1.96, "resistivity_times_mean_free_path_along_best_axis_1e-16_ohm_m2": 30.4, "resistivity_times_mean_free_path_along_worst_axis_1e-16_ohm_m2": 37.3, "spin_polarisation_of_current_percent": 15}, "structure": {"cell": {"a": 8.787, "b": 13.096, "c": 6.544, "beta": 105.48}, "sites": [["La", "8f", 0.1024, 0.1704, 0.0388], ["La", "8f", 0.2074, 0.4203, 0.4098], ["Fe", "4e", 0, 0.9993, 0.25], ["Ag", "4e", 0, 0.6277, 0.25]], "relaxed_in": "r²SCAN", "starting_structure": "a calculated one from the Alexandria database"}, "ground_state": {"method": "r²SCAN", "program": "dft", "energy_above_hull_meV_per_atom": 84, "magnetic_order": "ferromagnetic"}, "notes_on_the_results": {"notes": ["The plasma frequency is 1.96 eV at 12° from the normal to the ab plane, 1.75 at 12° from a and 1.68 along b, with a root mean square of 1.80.", "The resistivity times λ is 30.4 × 10⁻¹⁶ Ω m² at 4° from the normal to the ab plane, 36.6 along b and 37.3 at 4° from a, with a harmonic mean of 34.5.", "The mean plasma frequency is 1.37 eV for the majority spin and 1.17 eV for the minority spin, which add in squares. In these sums the two spins have 0.44 and 0.43 states per eV and atom, with root-mean-square velocities of 2.21 and 1.92 × 10⁵ m/s. With one relaxation time, the current's spin polarisation is 15%, in favour of the majority spin."]}, "run_times": {"this_property": ["r²SCAN single point with band energies, 17 runs (12 atoms, 320 k-points, spin-polarised): from 93 s (bands at 69 k-points) to 2.4 min (bands at 508 k-points) on 16 vCPUs (AMD EPYC), summing to 35 min.", "BoltzTraP2, band interpolation and Boltzmann transport, 4 runs (12 atoms, 19 bands): from 5 s (69 irreducible k-points) to 11 s (1,256 irreducible k-points) on 4 vCPUs (AMD EPYC), summing to 26 s.", "BoltzTraP2, band interpolation and Boltzmann transport (12 atoms, 19 bands, 3,555 irreducible k-points): 69 s on 32 vCPUs (AMD EPYC).", "Together these used 10 vCPU-hours."]}}